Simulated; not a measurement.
{"formula": "Tb2CoGe2", "space_group": "C2/m", "property": "Bader charges", "method": {"name": "r²SCAN, with Bader's analysis of the density", "program": "our DFT code", "known_error": "In our tests on ten compounds of lanthanides with 4f in the core, our DFT code's charge on the lanthanide was 0.03 to 0.08 e higher than VASP's, and no other element's differed by more."}, "notes": ["Sites are numbered by element in the order of the structure's list, and are given only where an element's atoms differ by 0.05 e or more.", "A Bader charge is not an oxidation state: in a salt it's usually smaller, and in an alloy it also counts how the atoms share the space.", "Our own script averages the atoms' charges, and gives any maximum of the density on a bond between two like atoms of a non-metal or metalloid to those atoms.", "Electrons between the atoms, as in an electride, count as an atom's unless the density has a maximum there.", "The remaining notes are on the crystal's structure and ground state.", "Tb is calculated as trivalent, with its 4f electrons held in the core, so their moment and levels are left out. Its PAW file is pslibrary's, regenerated with an added f projector that was set by agreement with VASP.", "r²SCAN puts the magnetic metals Cr, Fe and Co too low in energy beside many of their compounds, so one that has been made can seem unstable, most of all where that element is among its competing phases.", "r²SCAN can give a metal moments that are too large, or that the real one lacks, and can choose the wrong order."], "caution": "The crystal's structure or ground state is in some doubt; see the notes after the results.", "values": {"mean_charges_e": {"Tb": 1.47, "Co": -0.62, "Ge": -1.16}, "charges_of_unlike_sites_e": {"Ge1": -0.9, "Ge2": -1.41}, "mean_basin_volumes_Å3": {"Tb": 17.9, "Co": 16.8, "Ge": 23.6}}, "structure": {"cell": {"a": 10.523, "b": 4.168, "c": 10.246, "beta": 117.39}, "sites": [["Tb", "4i", 0.0073, 0, 0.3328], ["Tb", "4i", 0.1902, 0, 0.1156], ["Co", "4i", 0.2755, 0, 0.6608], ["Ge", "4i", 0.34, 0, 0.4392], ["Ge", "4i", 0.4862, 0, 0.1198]], "relaxed_in": "r²SCAN", "starting_structure": "a calculated one from the Materials Project"}, "ground_state": {"method": "r²SCAN", "program": "our DFT code", "energy_above_hull_meV_per_atom": 26, "magnetic_order_without_4f_moments": "antiferromagnetic"}, "notes_on_the_results": {"notes": ["The remaining notes are on the crystal's structure and ground state.", "Started from a learned potential's guess instead, DFT relaxes the crystal into another form, with space group C2/m and 19.90 Å³ per atom, which is 9 meV per atom lower, and which the energy above the hull doesn't count.", "Learned potentials relaxed some other structures of this formula and put them higher, and DFT didn't calculate them, so one may still be lower."]}, "run_times": {"this_property": ["Our DFT code, r²SCAN single point with Bader charges (20 atoms, 240 k-points, spin-polarised): 4.5 min on 16 vCPUs (AMD EPYC)."]}}